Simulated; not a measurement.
{"material": "amorphous SiO₂/largely crystalline HfO₂ with an oxide layer of 75% Ti and 25% Ge", "family": "dipole layers between amorphous silica and largely crystalline hafnia", "design": {"dopant": "Ti", "codopant": "Ge", "share": 25}, "added_cations_1e14_per_cm2": {"Ge": 1.81, "Ti": 5.44}, "method": "Learned potentials made this structure. NEP89 quenched the two films, and PET-MAD relaxed them, and then, with every mass set to 25 u, melted the middle of the stack at 5000 K, held it at 3200 K for 4.5 ps, cooled it to 1400 K in 9 ps and then to 100 K, and relaxed it. r²SCAN at 500 eV (PAW, Γ point, dipole correction) then relaxed it for up to 12 steps, towards 0.12 eV/Å. Atoms tagged 0 stayed where the potentials put them, and those tagged 2 moved as one body. The undoped stacks' and crystalline oxides' values were calculated beforehand in the DFT code, with the same PAW files. A threshold shift is the vacuum step of a blank, which is the same stack with a layer of HfO₂, less this stack's.", "check_against_measurements": "This method missed its check: for six elements, differences between mean shifts were 0.32 V off, where 0.25 was allowed and predicting no change gives 0.44. That supports a large change's direction, and not its size. The other quantities are unchecked. No measured shift was compared for Ge. Measured with Ti alone, in other stacks: about +0.25 V for 1 nm of its oxide (Maeng et al., Applied Physics Letters 96, 082905, 2010).", "limits": "There is no silicon channel, gate metal or fixed charge, and the layer was put at the interface by hand. The potentials have no explicit long-range electrostatics. PET-MAD's energies favour large dipoles more than r²SCAN's do, so it probably exaggerates differences between layers. The slab's free faces can set its gap. The melt's height is fixed by an assumed volume for each oxide, which the added thickness mostly repeats.", "note": "This is one small glass. Its step scatters from glass to glass by 0.6 to 1.2 V, depending on the layer, so only the mean of many is a prediction. A state's shares are as the DFT code divides it among the atoms, and another division would give other shares.", "zero_of_the_shifts": "The blank only adds HfO₂ to HfO₂, which should shift nothing, yet its vacuum step lies 0.26 ± 0.05 V from that of the stack with no layer, for an unknown cause. So the zero of these shifts is unsure by about that much, and those from the blank were mostly more negative than the measured ones. This layer's mean shift is negative from the blank and positive from the stack with no layer, so the calculation doesn't show which way it moves a threshold.", "threshold_shift_of_all_cells_V": {"mean": -0.078, "standard_error": 0.054, "cells": 124, "mean_from_the_stack_with_no_layer": 0.187}, "r2SCAN": {"vacuum_step_hafnia_less_silica_eV": -1.227, "slab_gap_eV": 3.214, "highest_filled_state_shares": {"O": 0.95, "Si": 0.0, "Hf": 0.04, "Ti": 0.0, "Ge": 0.0}, "lowest_empty_state_shares": {"O": 0.22, "Si": 0.0, "Hf": 0.02, "Ti": 0.71, "Ge": 0.04}, "threshold_shift_V": 0.258, "largest_force_left_eV_per_angstrom": 0.085, "dopants": {"Ge": {"effective_coordination_number": 3.96, "oxygen_bond_angstrom": 1.755, "share_of_its_oxygens_on_Si": 0.25, "share_of_its_oxygens_on_Hf": 0.25}, "Ti": {"effective_coordination_number": 4.38, "oxygen_bond_angstrom": 1.868, "share_of_its_oxygens_on_Si": 0.32, "share_of_its_oxygens_on_Hf": 0.36}}, "Si_O_Si_bridges": 42, "oxygens_on_one_Si": 12, "O_O_bonds": 0}, "structure_from_the_learned_potentials": {"cell_angstrom": [10.5, 10.5, 29.0], "elements": "O O O Si O O Si O O Si Si Si O O Si Si O Si O Si O Si Si Si O O Si O Si O O O Si Si O O Si O O Si O O Si O O O O O O O O O O Si O Si Si O O Si O O O O O O O O Si O O O O Hf Hf O O O O O O O O Hf Hf O O Hf O O O Hf O O O O Hf Hf O O O O Hf O Hf O O O Hf O Hf Hf O O O O O Hf Hf Hf O O O Hf Hf O O Hf O Hf O O O Hf O Hf O O O O Hf O Hf O O O O O O O Ti Ge O O Ti O O O Ti O Ti O Ti O Ge O Ti O", "tags": "011011110011110001000010000011011101011110111101000011001110011110001010212112212221211212111111112222111222212212111221122122111222221121122211111111111111111111111111", "positions_angstrom": [[9.99, 1.163, 5.317], [6.751, 1.496, 10.695], [8.092, 7.068, 18.082], [6.334, 0.602, 7.107], [9.958, 8.316, 9.367], [8.908, 5.335, 12.532], [8.541, 3.983, 11.797], [10.216, 8.738, 12.003], [8.33, 4.993, 7.81], [7.31, 4.896, 9.074], [0.265, 1.418, 9.052], [4.42, 8.808, 9.752], [8.16, 9.818, 10.708], [1.178, 2.284, 10.077], [10.016, 8.405, 7.698], [2.273, 7.023, 6.927], [2.165, 5.665, 6.029], [6.591, 7.046, 10.867], [5.89, 4.426, 8.393], [10.462, 2.546, 6.106], [2.137, 4.033, 8.099], [7.879, 7.685, 5.884], [4.596, 4.861, 11.561], [8.198, 4.75, 6.193], [9.816, 9.944, 7.197], [5.176, 10.099, 6.555], [4.969, 8.501, 6.777], [7.59, 0.715, 6.089], [6.26, 2.25, 12.054], [5.913, 5.816, 11.687], [8.616, 7.689, 7.322], [5.823, 1.26, 13.246], [0.947, 3.431, 11.185], [9.144, 8.553, 10.786], [2.608, 6.528, 8.452], [7.896, 4.098, 10.307], [9.007, 10.452, 5.872], [3.865, 4.974, 10.112], [3.57, 5.38, 12.685], [7.766, 0.578, 9.821], [1.928, 10.446, 11.524], [3.49, 7.952, 6.333], [5.615, 10.442, 14.169], [6.931, 6.43, 9.42], [9.227, 1.239, 9.552], [1.749, 3.188, 12.594], [8.546, 9.016, 5.12], [9.916, 3.196, 11.599], [6.987, 0.029, 8.472], [0.841, 7.789, 6.976], [8.214, 6.169, 5.35], [1.482, 3.083, 5.746], [5.502, 8.276, 10.834], [8.266, 0.716, 16.628], [6.249, 7.796, 6.039], [5.566, 3.624, 6.994], [2.478, 5.12, 9.287], [8.075, 7.474, 11.356], [1.26, 0.081, 8.984], [2.477, 4.132, 6.514], [10.492, 2.224, 7.689], [1.038, 0.372, 13.907], [4.01, 10.44, 9.712], [2.82, 8.467, 10.06], [5.063, 3.307, 11.752], [5.664, 2.043, 7.307], [4.088, 3.887, 6.366], [4.992, 8.235, 8.366], [2.41, 10.072, 10.032], [6.736, 4.058, 5.946], [1.328, 4.848, 10.445], [9.41, 3.754, 5.763], [3.561, 0.409, 21.866], [3.247, 0.506, 19.737], [2.149, 5.665, 22.351], [2.722, 3.623, 17.944], [2.621, 9.076, 20.187], [8.77, 2.167, 23.83], [8.771, 9.163, 23.832], [7.748, 3.867, 17.851], [1.034, 0.416, 22.066], [6.285, 3.917, 22.066], [0.712, 9.166, 23.878], [0.968, 6.994, 15.906], [10.065, 0.415, 23.458], [9.543, 7.453, 15.241], [6.426, 8.147, 16.528], [2.15, 9.165, 22.351], [2.74, 3.602, 14.973], [8.77, 5.667, 23.833], [1.943, 0.499, 18.289], [8.582, 4.055, 19.753], [10.008, 5.797, 19.748], [1.868, 8.469, 13.873], [4.747, 5.458, 19.352], [2.53, 1.303, 15.724], [6.215, 6.435, 18.184], [9.606, 3.38, 16.648], [8.813, 7.41, 21.873], [3.52, 9.163, 23.824], [8.813, 0.411, 21.875], [0.711, 2.166, 23.879], [0.355, 10.115, 17.7], [4.937, 2.027, 19.845], [3.273, 7.242, 19.528], [6.286, 0.418, 22.065], [3.56, 3.913, 21.868], [1.032, 3.915, 22.063], [4.813, 7.415, 23.452], [7.419, 5.674, 20.165], [7.401, 9.167, 22.358], [2.148, 2.167, 22.35], [7.408, 9.203, 20.227], [5.959, 2.166, 23.879], [4.911, 10.349, 18.758], [2.345, 5.444, 20.208], [10.22, 3.456, 18.652], [4.812, 0.415, 23.451], [10.065, 3.915, 23.457], [1.012, 5.074, 18.668], [2.372, 2.278, 20.29], [1.035, 7.415, 22.065], [6.286, 7.417, 22.067], [3.864, 3.695, 19.817], [4.813, 3.915, 23.452], [5.96, 5.665, 23.88], [8.414, 4.518, 15.361], [8.889, 7.609, 19.731], [10.155, 8.947, 19.072], [7.4, 2.167, 22.357], [3.518, 2.164, 23.821], [3.52, 5.667, 23.822], [0.713, 5.664, 23.877], [10.065, 7.415, 23.457], [0.614, 5.76, 14.156], [6.621, 3.739, 16.214], [3.562, 7.411, 21.866], [7.627, 2.258, 20.224], [7.315, 0.441, 17.905], [8.81, 3.914, 21.875], [7.4, 5.666, 22.359], [5.96, 9.168, 23.879], [6.621, 0.556, 19.702], [8.693, 9.835, 15.959], [2.782, 6.317, 15.347], [7.403, 6.764, 14.277], [3.643, 9.129, 16.393], [4.041, 10.054, 13.93], [5.725, 0.18, 15.788], [6.776, 9.348, 13.894], [2.63, 9.811, 15.069], [3.263, 2.791, 16.468], [0.142, 2.806, 15.027], [9.727, 1.265, 17.249], [1.504, 2.18, 14.19], [0.247, 5.185, 16.774], [4.97, 2.7, 16.563], [1.105, 9.029, 16.262], [7.679, 8.328, 15.168], [4.838, 7.862, 18.483], [5.245, 9.453, 17.104], [1.883, 6.866, 18.053], [2.372, 5.235, 14.04], [5.79, 5.429, 16.591], [1.076, 9.518, 12.726], [7.901, 2.078, 15.835], [8.983, 5.902, 14.262], [7.508, 3.094, 12.668]]}, "structure_after_r2SCAN": {"cell_angstrom": [10.5, 10.5, 29.0], "elements": "O O O Si O O Si O O Si Si Si O O Si Si O Si O Si O Si Si Si O O Si O Si O O O Si Si O O Si O O Si O O Si O O O O O O O O O O Si O Si Si O O Si O O O O O O O O Si O O O O Hf Hf O O O O O O O O Hf Hf O O Hf O O O Hf O O O O Hf Hf O O O O Hf O Hf O O O Hf O Hf Hf O O O O O Hf Hf Hf O O O Hf Hf O O Hf O Hf O O O Hf O Hf O O O O Hf O Hf O O O O O O O Ti Ge O O Ti O O O Ti O Ti O Ti O Ge O Ti O", "tags": "011011110011110001000010000011011101011110111101000011001110011110001010212112212221211212111111112222111222212212111221122122111222221121122211111111111111111111111111", "positions_angstrom": [[9.99, 1.163, 5.317], [6.794, 1.532, 10.661], [8.001, 7.184, 18.043], [6.334, 0.602, 7.107], [9.958, 8.331, 9.364], [8.968, 5.333, 12.518], [8.561, 3.987, 11.793], [10.194, 8.797, 11.99], [8.33, 4.993, 7.81], [7.31, 4.896, 9.074], [0.289, 1.396, 9.032], [4.439, 8.809, 9.755], [8.11, 9.792, 10.7], [1.184, 2.274, 10.057], [10.016, 8.405, 7.698], [2.273, 7.023, 6.927], [2.165, 5.665, 6.029], [6.602, 7.043, 10.864], [5.89, 4.426, 8.393], [10.462, 2.546, 6.106], [2.137, 4.033, 8.099], [7.879, 7.685, 5.884], [4.594, 4.87, 11.549], [8.198, 4.75, 6.193], [9.816, 9.944, 7.197], [5.176, 10.099, 6.555], [4.969, 8.501, 6.777], [7.59, 0.715, 6.089], [6.27, 2.276, 12.011], [5.919, 5.812, 11.674], [8.616, 7.689, 7.322], [5.805, 1.282, 13.179], [0.937, 3.419, 11.161], [9.133, 8.559, 10.778], [2.608, 6.528, 8.452], [7.92, 4.115, 10.303], [9.007, 10.452, 5.872], [3.846, 4.994, 10.113], [3.596, 5.369, 12.702], [7.778, 0.566, 9.811], [1.925, 10.476, 11.48], [3.49, 7.952, 6.333], [5.571, 10.485, 14.114], [6.931, 6.433, 9.412], [9.265, 1.169, 9.548], [1.759, 3.178, 12.551], [8.546, 9.016, 5.12], [9.912, 3.158, 11.591], [6.987, 0.029, 8.472], [0.841, 7.789, 6.976], [8.214, 6.169, 5.35], [1.482, 3.083, 5.746], [5.517, 8.274, 10.834], [8.189, 0.78, 16.556], [6.249, 7.796, 6.039], [5.566, 3.624, 6.994], [2.464, 5.123, 9.284], [8.093, 7.455, 11.35], [1.312, 0.085, 8.937], [2.477, 4.132, 6.514], [10.492, 2.224, 7.689], [1.0, 0.446, 13.852], [4.046, 10.441, 9.713], [2.837, 8.473, 10.059], [5.067, 3.317, 11.698], [5.664, 2.043, 7.307], [4.088, 3.887, 6.366], [4.992, 8.235, 8.366], [2.444, 10.082, 10.009], [6.736, 4.058, 5.946], [1.3, 4.843, 10.425], [9.41, 3.754, 5.763], [3.48, 0.486, 21.81], [3.184, 0.579, 19.68], [2.067, 5.743, 22.295], [2.647, 3.699, 17.906], [2.564, 9.15, 20.126], [8.688, 2.245, 23.775], [8.69, 9.24, 23.776], [7.661, 3.961, 17.808], [0.952, 0.494, 22.01], [6.203, 3.995, 22.01], [0.63, 9.244, 23.822], [0.929, 7.066, 15.914], [9.984, 0.493, 23.402], [9.488, 7.496, 15.252], [6.358, 8.212, 16.439], [2.068, 9.243, 22.296], [2.644, 3.711, 14.974], [8.689, 5.745, 23.777], [1.879, 0.573, 18.231], [8.498, 4.135, 19.695], [9.916, 5.88, 19.688], [1.847, 8.542, 13.842], [4.663, 5.535, 19.318], [2.48, 1.385, 15.67], [6.142, 6.488, 18.163], [9.538, 3.446, 16.61], [8.731, 7.488, 21.818], [3.438, 9.241, 23.768], [8.732, 0.489, 21.819], [0.629, 2.244, 23.823], [0.286, 10.201, 17.643], [4.87, 2.112, 19.778], [3.209, 7.315, 19.474], [6.204, 0.496, 22.01], [3.478, 3.99, 21.812], [0.95, 3.993, 22.007], [4.731, 7.493, 23.397], [7.331, 5.752, 20.11], [7.32, 9.244, 22.303], [2.066, 2.244, 22.295], [7.35, 9.278, 20.175], [5.877, 2.244, 23.824], [4.861, 10.423, 18.724], [2.265, 5.525, 20.159], [10.14, 3.528, 18.618], [4.731, 0.492, 23.396], [9.984, 3.993, 23.401], [0.925, 5.14, 18.638], [2.304, 2.349, 20.236], [0.953, 7.493, 22.009], [6.205, 7.495, 22.012], [3.789, 3.762, 19.773], [4.731, 3.993, 23.396], [5.878, 5.743, 23.824], [8.357, 4.602, 15.333], [8.821, 7.706, 19.677], [10.124, 9.005, 19.006], [7.318, 2.244, 22.302], [3.436, 2.242, 23.766], [3.438, 5.745, 23.767], [0.631, 5.742, 23.822], [9.984, 7.492, 23.401], [0.625, 5.852, 14.149], [6.556, 3.839, 16.148], [3.48, 7.489, 21.811], [7.553, 2.333, 20.163], [7.258, 0.447, 17.841], [8.729, 3.992, 21.819], [7.319, 5.744, 22.304], [5.878, 9.246, 23.823], [6.57, 0.631, 19.641], [8.632, 9.925, 15.841], [2.779, 6.453, 15.372], [7.387, 6.822, 14.175], [3.61, 9.252, 16.375], [3.993, 10.121, 13.89], [5.705, 0.252, 15.725], [6.699, 9.361, 13.823], [2.589, 9.892, 15.037], [3.197, 2.868, 16.437], [0.06, 2.86, 14.986], [9.638, 1.336, 17.209], [1.444, 2.252, 14.156], [0.184, 5.243, 16.739], [4.905, 2.786, 16.518], [1.064, 9.11, 16.225], [7.622, 8.386, 15.11], [4.788, 7.935, 18.444], [5.223, 9.54, 17.065], [1.811, 6.932, 18.004], [2.383, 5.368, 14.065], [5.721, 5.515, 16.546], [1.058, 9.585, 12.691], [7.821, 2.163, 15.806], [8.956, 5.967, 14.237], [7.499, 3.125, 12.656]]}, "run_times": ["melt and quench of 2 cells with the learned potential PET-MAD, 64 runs (168 atoms): 2,078 to 5,121 s each on 4 vCPUs (AMD EPYC, Intel Xeon).", "r²SCAN relaxation, 128 runs (168 atoms): 101 to 669 s each on 16 vCPUs (AMD EPYC, Intel Xeon).", "HSE06 single point, 4 runs (168 atoms): 376 to 597 s each on 16 vCPUs (AMD EPYC)."]}